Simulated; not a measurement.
{"material": "amorphous Zr₄₅Hf₃₇La₁₈ oxynitride with 37% N", "family": "amorphous high-κ oxides", "design": {"base": "Zr", "second": "Hf", "second_percent": 37, "third": "La", "third_percent": 18, "fourth": null, "fourth_percent": 0, "nitrogen": 37}, "nominal_atomic_percent": {"Hf": 14.17, "La": 6.89, "N": 22.83, "O": 38.88, "Zr": 17.23}, "method": "One cell of this glass, which learned potentials quenched from the melt and DFT then relaxed. One cell's values scatter about the glass's. Springs kept the hot anions from pairing. So fast a quench leaves more disorder than a real glass has, and the composition may really crystallise or unmix. VASP then calculated the cells in r²SCAN+rVV10 at one k-point, without spin. A cell counts as relaxed if no force is over 0.15 eV/Å. A learned potential proposes how the ions follow a strain or a field, and directions in which it slides are pinned. That can leave one cell's modulus a fifth too high. The moduli are Voigt's averages, an upper bound. Neighbours are counted within 1.32 times the cation's usual distance to its three nearest anions, and their means are over the cations. The mean bond length averages each kind of bond's median. The formation energy is from the elements' crystals and molecules, whose runs had their own cutoff and k-meshes, with no correction. The electrons' responses are plain r²SCAN's. The spectrum is of independent electrons on a finer mesh, with the empty bands raised by HSE06's shift. Tauc's line is fitted where α is 30,000 to 200,000 per cm, and no gap is given where it ends well below the cells' lowest transitions. The index is at 633 nm, from ε∞ in a finite field, with that spectrum's dispersion.", "check_against_measurements": {"summary": "Against measurements on dense films and bulk glasses of oxides and oxynitrides, this method's mean error, and its root-mean-square error in a change, were: density 1% low and 5% (45 cases); Young's modulus 18% low and 21% (29 cases); index 1% high and 3% (34 cases); dielectric constant κ 3% low and 37% (76 cases); Tauc gap 13% low and 23% (31 cases, and 1 with no value). Over amorphous materials of all sorts, they were 1% high and 2% for 50 bond lengths, and 1% high and 13% for 53 coordination numbers. No formation energy or thermal conductivity was compared.", "properties": {"density": {"bar": "met", "least_change_taken_as_resolved": "12%"}, "Young's modulus": {"bar": "missed, with an error in a change of 21% (23% among films), against a bar of 11% and 64% for predicting no change", "least_change_taken_as_resolved": "26%"}, "refractive index": {"bar": "missed, with an error in a change of 4.1% among films, against a bar of 3.5% and 19% for predicting no change", "least_change_taken_as_resolved": "7%"}, "dielectric constant κ": {"bar": "missed, with an error in a change of 37% (45% among films), against a bar of 15% and 90% for predicting no change", "least_change_taken_as_resolved": "57%"}, "Tauc gap": {"bar": "missed, with an error in a change of 23%, against a bar of 9% and 39% for predicting no change", "least_change_taken_as_resolved": "26%"}, "mean bond length": {"bar": "missed, with an error in a change of 2.7% among films, against a bar of 2% and 22% for predicting no change", "least_change_taken_as_resolved": "4%"}, "mean coordination number": {"bar": "missed, with an error in a change of 13% (15% among films), against a bar of 10% and 69% for predicting no change", "least_change_taken_as_resolved": "17%"}}}, "known_limit": "In the comparison with measurements, five of nine films with much La or Zr had a calculated κ of 1.6 to 1.8 times the measured one, though two of LaLuO₃ had a third too little. So a rise in κ that comes from adding either may not be real.", "atoms_in_the_cell": {"Hf": 15, "La": 7, "N": 23, "O": 40, "Zr": 17}, "density_g_per_cm3": 7.408, "youngs_modulus_gpa": 141.697, "mean_coordination": 6.205, "mean_bond_length_angstrom": 2.231, "formation_energy_ev_per_atom": -2.93, "static_dielectric_constant": 27.902, "refractive_index": 2.437, "tauc_gap_ev": 3.293, "bulk_modulus_gpa": 137.04, "shear_modulus_gpa": 53.363, "electronic_dielectric_constant": 5.584, "hse06_gap_between_levels_at_gamma_ev": 3.454, "failures": [], "structure_from_the_learned_potential": {"cubic_cell_side_angstrom": 11.146, "positions_angstrom": {"Hf": [[8.33, 3.581, 2.449], [10.681, 7.94, 0.994], [3.919, 8.596, 7.409], [5.307, 5.724, 6.524], [6.343, 9.802, 4.422], [9.001, 10.884, 2.029], [5.594, 5.873, 2.236], [9.18, 0.175, 7.319], [2.012, 1.753, 2.6], [10.964, 2.983, 0.786], [2.017, 8.251, 10.134], [7.254, 8.235, 7.044], [4.61, 3.028, 1.263], [2.857, 6.283, 4.527], [3.412, 0.879, 9.439]], "La": [[2.449, 3.363, 6.251], [10.837, 6.218, 7.104], [5.177, 6.334, 9.942], [0.012, 9.419, 4.244], [5.844, 2.735, 4.691], [3.349, 0.015, 5.039], [7.827, 1.873, 10.44]], "N": [[2.337, 3.678, 1.815], [5.329, 9.505, 6.192], [9.437, 4.356, 8.516], [4.491, 1.857, 6.801], [4.556, 9.925, 3.406], [10.245, 2.063, 6.791], [8.976, 3.977, 0.478], [1.307, 5.148, 4.986], [7.529, 10.102, 8.048], [10.569, 3.342, 2.92], [3.653, 6.656, 2.637], [0.954, 1.276, 0.953], [4.062, 1.573, 2.709], [9.016, 7.571, 7.934], [11.141, 8.679, 10.194], [1.851, 10.525, 9.567], [5.623, 7.272, 7.832], [9.105, 7.224, 11.107], [6.522, 4.043, 6.682], [6.165, 3.946, 2.564], [5.46, 9.165, 0.817], [4.116, 4.668, 8.136], [10.174, 10.75, 8.917]], "O": [[6.492, 0.494, 5.195], [2.297, 9.894, 6.582], [1.929, 10.573, 3.185], [6.937, 8.269, 10.027], [4.098, 0.018, 11.11], [0.718, 4.049, 10.507], [3.883, 2.793, 10.344], [10.297, 7.171, 4.709], [9.915, 0.288, 3.82], [4.42, 5.037, 0.72], [5.732, 1.129, 9.263], [10.603, 10.22, 6.325], [1.381, 1.833, 4.593], [8.854, 1.622, 1.539], [0.387, 6.238, 1.966], [4.007, 8.428, 9.588], [1.156, 4.48, 7.908], [6.622, 7.591, 2.97], [6.724, 6.28, 0.636], [8.709, 5.471, 3.098], [10.779, 10.004, 1.406], [10.309, 1.835, 10.243], [4.211, 4.721, 5.005], [1.858, 8.211, 1.0], [6.093, 1.679, 0.861], [9.796, 4.657, 5.583], [2.532, 6.143, 10.382], [4.34, 10.509, 8.356], [8.277, 10.184, 0.183], [7.111, 10.606, 2.637], [8.295, 2.717, 4.443], [1.975, 8.112, 4.136], [3.616, 7.028, 6.162], [6.736, 4.174, 9.736], [9.111, 8.501, 2.486], [7.674, 1.707, 7.603], [1.649, 7.9, 8.11], [1.957, 2.209, 8.647], [8.067, 8.983, 5.187], [6.951, 6.621, 5.553]], "Zr": [[9.023, 8.847, 9.517], [10.35, 2.078, 4.585], [8.557, 3.563, 6.769], [10.983, 2.946, 8.633], [5.963, 0.219, 7.241], [0.201, 11.006, 10.749], [0.729, 9.752, 7.928], [8.314, 7.165, 4.142], [3.045, 8.823, 2.592], [2.363, 5.618, 1.304], [8.466, 5.312, 10.289], [5.524, 3.122, 8.252], [5.237, 11.109, 1.73], [7.37, 8.263, 1.026], [5.571, 9.798, 10.038], [2.556, 4.17, 9.49], [10.862, 5.269, 3.752]]}}, "structure_relaxed_by_dft": {"cubic_cell_side_angstrom": 11.137, "positions_angstrom": {"Hf": [[8.325, 3.561, 2.461], [10.67, 7.929, 0.994], [3.91, 8.577, 7.42], [5.303, 5.729, 6.513], [6.336, 9.762, 4.413], [8.986, 10.883, 2.013], [5.602, 5.849, 2.255], [9.168, 0.174, 7.316], [1.991, 1.71, 2.61], [10.983, 3.018, 0.789], [2.017, 8.199, 10.11], [7.258, 8.236, 7.033], [4.585, 3.012, 1.257], [2.863, 6.3, 4.52], [3.413, 0.875, 9.404]], "La": [[2.459, 3.362, 6.237], [10.838, 6.204, 7.101], [5.195, 6.329, 9.949], [0.026, 9.424, 4.241], [5.835, 2.719, 4.691], [3.334, 11.131, 5.049], [7.823, 1.857, 10.438]], "N": [[2.317, 3.653, 1.776], [5.334, 9.487, 6.191], [9.433, 4.376, 8.504], [4.476, 1.842, 6.799], [4.546, 9.935, 3.414], [10.226, 2.088, 6.797], [8.988, 3.977, 0.494], [1.319, 5.137, 4.971], [7.525, 10.106, 8.065], [10.568, 3.324, 2.931], [3.657, 6.665, 2.625], [0.942, 1.282, 0.942], [4.058, 1.572, 2.72], [9.048, 7.625, 7.903], [11.129, 8.666, 10.159], [1.866, 10.51, 9.548], [5.618, 7.278, 7.831], [9.08, 7.247, 11.105], [6.504, 4.032, 6.669], [6.17, 3.914, 2.557], [5.384, 9.127, 0.847], [4.128, 4.669, 8.127], [10.163, 10.771, 8.916]], "O": [[6.479, 0.474, 5.169], [2.281, 9.869, 6.584], [1.931, 10.591, 3.126], [6.911, 8.266, 10.052], [4.108, 0.021, 11.097], [0.712, 4.074, 10.473], [3.863, 2.783, 10.33], [10.315, 7.185, 4.702], [9.902, 0.287, 3.796], [4.421, 5.032, 0.752], [5.72, 1.136, 9.251], [10.608, 10.243, 6.32], [1.382, 1.817, 4.612], [8.805, 1.637, 1.561], [0.38, 6.204, 1.953], [3.998, 8.409, 9.588], [1.167, 4.475, 7.895], [6.604, 7.579, 3.004], [6.735, 6.28, 0.664], [8.706, 5.459, 3.1], [10.741, 9.992, 1.377], [10.304, 1.862, 10.257], [4.226, 4.747, 4.974], [1.83, 8.178, 0.983], [6.078, 1.675, 0.85], [9.77, 4.692, 5.571], [2.565, 6.131, 10.37], [4.353, 10.485, 8.354], [8.204, 10.24, 0.156], [7.106, 10.52, 2.604], [8.29, 2.716, 4.462], [2.006, 8.135, 4.113], [3.629, 7.044, 6.147], [6.736, 4.184, 9.737], [9.111, 8.493, 2.488], [7.666, 1.71, 7.593], [1.663, 7.864, 8.096], [1.948, 2.202, 8.622], [8.073, 8.971, 5.192], [6.967, 6.603, 5.568]], "Zr": [[8.999, 8.855, 9.521], [10.343, 2.059, 4.602], [8.541, 3.582, 6.757], [10.977, 2.947, 8.63], [5.967, 0.207, 7.23], [0.222, 11.017, 10.733], [0.715, 9.724, 7.933], [8.328, 7.154, 4.153], [3.075, 8.819, 2.544], [2.367, 5.607, 1.293], [8.466, 5.314, 10.311], [5.525, 3.118, 8.248], [5.238, 11.107, 1.741], [7.338, 8.278, 1.066], [5.544, 9.79, 10.054], [2.555, 4.17, 9.47], [10.855, 5.262, 3.748]]}}, "run_times": ["melt and quench on the learned potential PET-MAD-S 1.6 (with VASP's single points, to correct its pressure), 6 runs (99 to 102 atoms): 7,377 to 8,803 s each on 4 vCPUs (AMD EPYC).", "r²SCAN+rVV10 relaxation in VASP, 6 runs (99 to 102 atoms): 685 to 5,084 s each on 16 vCPUs (AMD EPYC).", "r²SCAN response to a field in VASP, 4 runs (99 to 102 atoms): 2,117 to 4,347 s each on 16 vCPUs (AMD EPYC, Intel Xeon).", "r²SCAN+rVV10 force constants in VASP, 4 runs (99 to 102 atoms): 835 to 1,243 s each on 16 vCPUs (AMD EPYC, Intel Xeon).", "r²SCAN+rVV10 elastic constants in VASP, 6 runs (99 to 102 atoms): 977 to 2,740 s each on 16 vCPUs (AMD EPYC).", "HSE06 levels in VASP, 4 runs (99 to 102 atoms): 394 to 688 s each on 16 vCPUs (AMD EPYC).", "r²SCAN optical spectrum in VASP, 4 runs (99 to 102 atoms): 1,211 to 1,497 s each on 16 vCPUs (AMD EPYC)."]}